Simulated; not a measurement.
{"formula": "Ba4InTaO8", "space_group": "Cmmm", "property": "effective masses", "method": {"name": "r²SCAN without spin–orbit coupling or phonons, as the bare bands' conductivity masses, averaged over each edge's carriers at 300 K", "program": "The DFT code and BoltzTraP2 26.3.1", "known_error": "In our tests against HSE06 with spin–orbit coupling, r²SCAN's mean masses were 8% off for the electrons of 12 semiconductors and 13% off for the holes of nine, which were mostly too light."}, "notes": ["A carrier's mass is the harmonic mean over directions.", "The distance to the next band is the least at one k-point, among the states within 0.1 eV of the edge.", "Coordinates of k are in the reciprocal axes of the conventional cell.", "The remaining notes are on the crystal's structure and ground state.", "In a wide-gap oxide of Ti, V, Nb, Ta, Mo or W, the gap in r²SCAN is typically 0 to 15% below the measured edge of absorption, by our tests."], "structure": {"cell": {"a": 5.885, "b": 13.358, "c": 5.899}, "sites": [["Ba", "4i", 0, 0.3533, 0], ["Ba", "4j", 0, 0.1458, 0.5], ["In", "2a", 0, 0, 0], ["Ta", "2c", 0.5, 0, 0.5], ["O", "4i", 0, 0.1609, 0], ["O", "4j", 0, 0.3485, 0.5], ["O", "8o", 0.2612, 0, 0.2639]], "relaxed_in": "r²SCAN", "starting_structure": "a calculated one, made by putting other elements into a structure from the Materials Project or the Crystallography Open Database and relaxing it with the learned potential PET-OMat"}, "values": {"electron_mass_mₑ": 0.58, "electron_masses_by_direction_mₑ": {"along a": 0.51, "along c": 0.52, "along b": 0.78}, "electron_density_of_states_mass_mₑ": 0.59, "effective_density_of_conduction_states_at_300_K_per_cm3": 1.1e+19, "conduction_bottom_at": "zone-boundary point k = (0, 1, 0)", "distance_to_the_next_conduction_band_eV": 0.52, "hole_mass_mₑ": 2.3, "hole_masses_by_direction_mₑ": {"along a": 1.7, "along c": 2.5, "along b": 2.9}, "hole_density_of_states_mass_mₑ": 2.4, "effective_density_of_valence_states_at_300_K_per_cm3": 9.3e+19, "valence_top_at": "zone-boundary point k = (0, 1, 0.5)", "distance_to_the_next_valence_band_eV": 0.0}, "ground_state": {"method": "r²SCAN", "program": "dft", "energy_above_hull_meV_per_atom": 0, "magnetic_order": "none"}, "run_times": {"this_property": ["r²SCAN single point with band energies (14 atoms, 36 k-points, bands at 50 k-points): 9 s on 4 vCPUs (AMD EPYC).", "r²SCAN single point with band energies, 4 runs (14 atoms, 36 k-points): from 7 s (bands at 258 k-points) to 15 s (bands at 320 k-points) on 16 vCPUs (AMD EPYC), summing to 50 s.", "BoltzTraP2, band interpolation and Boltzmann transport (14 atoms, 6 bands, 537 irreducible k-points): 6 s on 4 vCPUs (AMD EPYC).", "Together these used 14 vCPU-minutes."]}}